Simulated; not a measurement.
{"formula": "CdFe2O4", "space_group": "Fd-3m", "property": "relaxed structure and ground state", "method": {"name": "rev-vdW-DF2", "program": "VASP 6.6.1", "in_general": "The crystal is relaxed with density functional theory in VASP, a plane-wave PAW code, using rev-vdW-DF2, a nonlocal van der Waals functional, with spin. DFT starts from a learned potential's guess (PET-MAD or PET-OMat) where that lies near the starting structure, and from the starting structure too where the guess goes far. A few collinear magnetic orders are tried wherever a moment survives, and the relaxation keeps the starting symmetry unless such an order lowers it. All this is at 0 K, for perfectly ordered crystals, without zero-point energy, spin–orbit coupling or a Hubbard U. VASP gives the energies, forces and stresses, and our own optimiser moves the atoms and the cell, with the stress corrected for the finite cutoff.", "caveats": ["This functional's exchange is a GGA's, which makes a magnetic insulator's gap far too narrow, or closes it. In our test rev-vdW-DF2 gave NiCl₂ 1.0 eV, where HSE06 gave 4.2."]}, "notes": ["This functional's exchange is a GGA's, which makes a magnetic insulator's gap far too narrow, or closes it. In our test rev-vdW-DF2 gave NiCl₂ 1.0 eV, where HSE06 gave 4.2."], "values": {"volume_Å3_per_atom": 11.81, "density_g_per_cm3": 5.79, "formation_energy_eV_per_atom": -1.266, "band_gap_eV": 0.4, "least_direct_gap_eV": 0.47, "magnetic_order": "antiferromagnetic", "net_spin_moment_μB_per_formula_unit": 0.0, "largest_atomic_spin_moment_μB": 3.56}, "structure": {"origin_choice": 2, "cell": {"a": 8.713}, "sites": [["Cd", "8a", 0.125, 0.125, 0.125], ["Fe", "16d", 0.5, 0.5, 0.5], ["O", "32e", 0.268, 0.268, 0.268]], "relaxed_in": "rev-vdW-DF2", "starting_structure": "a calculated one from the Materials Project", "before_relaxation": {"space_group": "Fd-3m", "origin_choice": 2, "cell": {"a": 8.736}, "sites": [["Cd", "8a", 0.125, 0.125, 0.125], ["Fe", "16d", 0.5, 0.5, 0.5], ["O", "32e", 0.2672, 0.2672, 0.2672]]}}, "notes_on_the_results": {"notes": ["Relaxed CdFe₂O₄: space group Fd-3m, 14 atoms in the primitive cell, 11.81 Å³ per atom, 5.79 g/cm³", "Neighbours: Cd has 4 O at 2.16 Å [CdO₄ tetrahedron]. Fe has 6 O at 2.03 Å [FeO₆ octahedron, angles 81 to 99°]. O has 3 Fe at 2.03 Å and 1 Cd at 2.16 Å. The shortest Fe–Fe distance is 3.08 Å, Cd–Fe 3.61 Å and Cd–Cd 3.77 Å.", "Formation energy: −1.266 eV per atom, from hcp Cd (space group P6_3/mmc), ferromagnetic bcc Fe (space group Im-3m) and O₂ molecules.", "Magnetism: antiferromagnetic, with no net moment. Spins are opposed in 2/3 of the Fe–Fe pairs at 3.08 Å. The spins form (210) layers 1.0 Å apart, two up and two down. The moments within atomic spheres, whose radii are about 0.4 of each atom's shortest bond and so grow with it, are Fe ±3.56, O ±0.07 μB.", "This is the lowest state found from 14 collinear starts. On the structure relaxed from parallel spins, rougher runs with fewer k-points give the states these energies in meV per Fe, by the share of Fe–Fe pairs that are opposed: this order (2/3 at 3.09 Å and 1/3 at 5.35 Å), −168; 2/3 at 3.09 Å and 2/3 at 5.35 Å, −153; half at 3.09 Å and half at 5.35 Å, −114; 1/3 at 3.09 Å and 2/3 at 5.35 Å, −106; parallel, 0. With each relaxed and with the full k-points, this state lies 177 meV per Fe below parallel spins. The list leaves out the state without moments, which lies at +445. In the list, the states at −114 and 0 are metals.", "This order strains the crystal by up to 1.3% and shifts atoms by up to 0.02 Å, which is averaged out in the structure above. Before that averaging, Fe has 6 O (4 at 2.02 and 2 at 2.05 Å).", "Band gap (rev-vdW-DF2): 0.40 eV, indirect. The least direct gap is 0.47 eV. That is in the zone of the magnetic cell, which is twice as large as the crystal's primitive cell and folds its bands."]}, "run_times": {"this_calculation": ["VASP, rev-vdW-DF2 single point, 16 runs (14 atoms): from 43 s (3×3×3 k-mesh, spin-polarised, light settings) to 3.1 min (7×7×7 k-mesh, spin-polarised) on 16 vCPUs, summing to 29 min.", "VASP, rev-vdW-DF2 single point, 5 runs (28 atoms, spin-polarised): from 2.4 min to 5.5 min (both of those: 54 k-points, light settings) on 32 vCPUs, summing to 18 min.", "The learned potential PET-OMat, finite-difference Hessian to precondition DFT's relaxation, 4 runs: from 6 s (14 atoms) to 10 s (28 atoms) on 4 vCPUs (AMD EPYC), summing to 33 s.", "VASP, rev-vdW-DF2 relaxation, 3 runs (14 atoms, 5×5×5 k-mesh): from 3.9 min (6 steps) to 11 min (spin-polarised, 5 steps) on 16 vCPUs, summing to 20 min.", "VASP, rev-vdW-DF2 relaxation (28 atoms, 36 k-points, spin-polarised, 5 steps): 22 min on 32 vCPUs (AMD EPYC).", "VASP, rev-vdW-DF2 single point with band energies (28 atoms, 64 k-points, bands at 86 k-points, spin-polarised): 30 min on 32 vCPUs (Intel Xeon).", "Together these used 51 vCPU-hours."]}}